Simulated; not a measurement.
{"formula": "CaTiSeO6", "space_group": "P-31c", "property": "refractive index and optical absorption", "method": {"name": "r²SCAN by independent particles, moved to HSE06's gap, without excitons, local fields, phonons or spin–orbit coupling", "program": "dft", "known_error": "In our tests on 54 crystals with direct gaps over 1.2 eV, it missed the refractive index measured below the gap by 3% on average, while Abbe numbers were about a quarter too high, and absorption near the edge was often only half the measured."}, "notes": ["The onsets share the error of HSE06's gap. In our tests on 25 oxides of early transition metals to which it gave 2 to 4 eV, HSE06 missed the measured gap, mostly an edge of absorption, by 0.4 eV on average, and was usually too wide.", "The remaining notes are on the crystal's structure and ground state.", "The gap in r²SCAN is typically 20 to 30% too narrow, by our tests."], "values": {"refractive_index_at_long_wavelengths": 1.97, "electronic_permittivity": 3.89, "refractive_index_at_589_nm": 2.02, "refractive_index_at_589_nm_by_polarisation": {"across c": 2.08, "along c": 1.9}, "birefringence_at_long_wavelengths": 0.153, "birefringence_at_589_nm": 0.173, "abbe_number": 28, "onset_of_direct_absorption_at_1_per_μm_eV": 4.35, "onset_above_band_gap_eV": 0.43, "onset_of_direct_absorption_at_10_per_μm_eV": 4.91, "direct_absorption_at_589_nm_per_μm": 0, "efficiency_of_an_ideal_solar_cell_0.5_μm_thick_by_direct_absorption_percent": 0.0}, "structure": {"cell": {"a": 5, "c": 9.957}, "sites": [["Ca", "2b", 0, 0, 0], ["Ti", "2c", "1/3", "2/3", 0.25], ["Se", "2d", "2/3", "1/3", 0.25], ["O", "12i", 0.0238, 0.388, 0.6469]], "relaxed_in": "r²SCAN", "starting_structure": "a calculated one from the Alexandria database"}, "ground_state": {"method": "r²SCAN", "program": "dft", "energy_above_hull_meV_per_atom": 113, "magnetic_order": "none"}, "notes_on_the_results": {"notes": ["Every transition is moved up by 1.27 eV, which makes the least direct gap 3.98 eV, as in HSE06. The band gap in HSE06 is 3.92 eV, and without phonons nothing is absorbed between the two.", "The transition across r²SCAN's least direct gap, at Γ, is forbidden or nearly so: its Kane energy 2|p|²/m is under 0.01 eV. The first transition at that point whose mean Kane energy is 1 eV or more lies 1.01 eV higher.", "Direct absorption that is under 1 per μm, but can still matter in a thick piece, begins at the least direct gap of 3.98 eV.", "Some polarisation reaches 1 per μm at 4.30 eV, and at 4.48 eV all of them do, a spread of 0.17 eV. By axis, it is first reached at 4.30 eV across c and 4.48 eV along c.", "Up to 11 eV, the mean ε₂, smoothed by 0.1 eV, has peaks of 3.4 at 5.1 eV, 3.9 at 5.7 eV, 4.8 at 8.3 eV and 6.9 at 10.4 eV."]}, "run_times": {"this_property": ["HSE06 single point with band energies (18 atoms, 48 k-points, bands at 2 k-points): 26 s on 16 vCPUs (AMD EPYC).", "r²SCAN single point with independent-particle optics (18 atoms, 108 k-points, 144 bands, k·p interpolation between the k-points): 80 s on 4 vCPUs (AMD EPYC).", "r²SCAN single point with independent-particle optics (18 atoms, 108 k-points, 1 k-point for the optics, 48 empty bands): 14 s on 4 vCPUs (AMD EPYC).", "Together these used 13 vCPU-minutes."]}}